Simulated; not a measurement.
{"formula": "ScGaAl6", "space_group": "Cmmm", "property": "relaxed structure and formation energy", "method": {"name": "r²SCAN", "program": "dft", "known_error": "On alloys and other crystals with few anions or none in our tests, it missed measured formation enthalpies by 0.05 eV per atom and volumes by 1.5% on average. Its competing phases and elements may have used any of our builds. Put on one zero, their energies agreed within 0.13 meV per atom in nine of ten, but about one magnetic run in fifty ended in another state."}, "notes": ["A learned potential took the relaxation's first steps, and DFT finished it. No distortion of lower symmetry was looked for, except any that an order of spins or orbitals brings, so the crystal may be unstable against one.", "The hull is built from a list of measured and predicted phases of these elements, in the same method. Most of those were relaxed by a learned potential and then loosely by DFT, which in a few left the potential's cell as it was.", "In our tests the cohesive energies of 22 transition metals missed by 0.4 eV per atom on average, and a compound carries its elements' errors in proportion.", "The states at the Fermi level are averaged over about 0.1 eV.", "A label such as Al1 counts that element's sites, in the structure's order.", "The formation energy is relative to hcp Sc (ferromagnetic in r²SCAN, unlike the real metal; the moments lower that metal by about 40 meV per Sc atom), α-Ga and fcc Al.", "Our list of phases has no other structure of this formula, so none was compared."], "structure": {"cell": {"a": 6.029, "b": 9.495, "c": 4.737}, "sites": [["Sc", "2a", 0, 0, 0], ["Ga", "2b", 0.5, 0, 0], ["Al", "4e", 0.25, 0.25, 0], ["Al", "4h", 0.287, 0, 0.5], ["Al", "4j", 0, 0.2232, 0.5]], "relaxed_in": "r²SCAN", "before_relaxation": {"source": "a calculated one from the Alexandria database", "space_group": "Cmmm", "cell": {"a": 6.043, "b": 9.592, "c": 4.804}, "sites": [["Sc", "2a", 0, 0, 0], ["Ga", "2b", 0.5, 0, 0], ["Al", "4e", 0.25, 0.25, 0], ["Al", "4h", 0.2865, 0, 0.5], ["Al", "4j", 0, 0.2237, 0.5]]}}, "values": {"formation_energy_eV_per_atom": -0.132, "energy_above_hull_meV_per_atom": 115, "cohesive_energy_eV_per_atom": 3.68, "band_gap_eV": 0.0, "states_at_fermi_level_per_eV_per_atom": 0.35, "unenhanced_sommerfeld_coefficient_mJ_per_K2_per_mol_of_atoms": 0.83, "density_g_per_cm3": 3.39, "volume_Å3_per_atom": 16.95, "magnetic_order": "none", "dimensions_of_bonding": 3, "is_polar": false, "nearest_neighbours_Å": {"Al–Al": 2.57, "Ga–Al": 2.69, "Sc–Al": 2.81}, "neighbours": {"Sc": "12 Al (4 at 2.81, 4 at 2.93 and 4 at 3.18 Å) and 2 Ga at 3.01 Å", "Ga": "8 Al (4 at 2.69 and 4 at 2.81 Å) and 2 Sc at 3.01 Å", "Al1": "2 Sc at 2.81 Å, 2 Ga at 2.81 Å and 6 Al (4 at 2.82 and 2 at 3.01 Å)", "Al2": "5 Al (1 at 2.57, 2 at 2.74 and 2 at 2.93 Å), 2 Ga at 2.69 Å and 2 Sc at 2.93 Å", "Al3": "10 Al at 2.74 to 3.06 Å and 2 Sc at 3.18 Å"}, "lowest_mixture_of_other_formulas": [{"formula": "Al", "share_of_atoms": 0.5}, {"formula": "Sc2Ga3Al3", "space_group": "Pmmm", "share_of_atoms": 0.333, "formation_energy_eV_per_atom": -0.502, "structure_is_from": "Alexandria"}, {"formula": "ScAl3", "space_group": "Pm-3m", "share_of_atoms": 0.167, "formation_energy_eV_per_atom": -0.481, "structure_is_from": "the Materials Project"}], "energy_above_that_mixture_meV_per_atom": 115}, "notes_on_the_results": {"notes": ["No lower state came from starting with parallel or opposed spins."]}, "run_times": {"relaxation_and_ground_state": ["The learned potential PET-MAD, first guess at the structure, which DFT may not use (8 atoms): 16 s on 4 vCPUs (AMD EPYC).", "r²SCAN single point, 8 runs (8 atoms): from 9 s (72 k-points, spin-polarised) to 15 s (240 k-points, spin-polarised, light settings) on 4 vCPUs (Intel Xeon), summing to 87 s.", "r²SCAN single point, 5 runs (16 atoms, spin-polarised, light settings): from 7 s (144 k-points) to 11 s (120 k-points) on 16 vCPUs (Intel Xeon), summing to 46 s.", "r²SCAN relaxation, 2 runs (8 atoms): 8 s (256 k-points, 6 steps) and 11 s (672 k-points, 5 steps) on 16 vCPUs (Intel Xeon).", "r²SCAN single point with band energies (8 atoms, 360 k-points, bands at 266 k-points): 8 s on 16 vCPUs (Intel Xeon).", "Together these used 26 vCPU-minutes."]}}